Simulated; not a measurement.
{"formula": "C9H7Cl2NO", "space_group": "P-1", "property": "electric field gradients and quadrupole couplings", "method": {"name": "r²SCAN+rVV10", "program": "dft", "known_error": "In our tests on 74 crystals, 83 quadrupole couplings of various elements lay typically 10% from the measured ones, and within 25% four times in five, though small ones can be far off."}, "notes": ["The gradients are for atoms at rest. Vzz is the tensor's principal value of largest size. A coupling is the size of eQVzz/h, for the isotope's tabulated quadrupole moment Q (Stone, IAEA, INDC(NDS)-0833, 2021). A site's number counts its element's sites in the structure's order.", "Our tests had no ²H, and no ¹⁴N in a molecule. Where water or a CH₃, NH₃ or NH₄ group turns, a measured coupling is an average, and can be far smaller."], "caution": "Some of these results are doubtful; see the notes after them.", "values": {"sites": {"C1": {"Vzz_1e21_V_per_m2": -2.36, "asymmetry": 0.07}, "C2": {"Vzz_1e21_V_per_m2": 3.13, "asymmetry": 0.87}, "C3": {"Vzz_1e21_V_per_m2": 3.12, "asymmetry": 0.25}, "C4": {"Vzz_1e21_V_per_m2": 2.2, "asymmetry": 0.34}, "C5": {"Vzz_1e21_V_per_m2": -3.36, "asymmetry": 0.98}, "C6": {"Vzz_1e21_V_per_m2": -2.86, "asymmetry": 0.1}, "C7": {"Vzz_1e21_V_per_m2": 2.47, "asymmetry": 0.22}, "C8": {"Vzz_1e21_V_per_m2": 4.2, "asymmetry": 0.19}, "C9": {"Vzz_1e21_V_per_m2": 3.13, "asymmetry": 0.35}, "H1": {"Vzz_1e21_V_per_m2": 2.75, "asymmetry": 0.05, "isotope": "2H", "quadrupole_coupling_size_MHz": 0.19, "highest_NQR_line_MHz": 0.145}, "H2": {"Vzz_1e21_V_per_m2": 2.79, "asymmetry": 0.06, "isotope": "2H", "quadrupole_coupling_size_MHz": 0.193, "highest_NQR_line_MHz": 0.148}, "H3": {"Vzz_1e21_V_per_m2": 2.25, "asymmetry": 0.15, "isotope": "2H", "quadrupole_coupling_size_MHz": 0.155, "highest_NQR_line_MHz": 0.122}, "H4": {"Vzz_1e21_V_per_m2": 2.83, "asymmetry": 0.06, "isotope": "2H", "quadrupole_coupling_size_MHz": 0.195, "highest_NQR_line_MHz": 0.15}, "H5": {"Vzz_1e21_V_per_m2": 2.84, "asymmetry": 0.04, "isotope": "2H", "quadrupole_coupling_size_MHz": 0.197, "highest_NQR_line_MHz": 0.149}, "H6": {"Vzz_1e21_V_per_m2": 2.78, "asymmetry": 0.08, "isotope": "2H", "quadrupole_coupling_size_MHz": 0.192, "highest_NQR_line_MHz": 0.148}, "H7": {"Vzz_1e21_V_per_m2": 2.68, "asymmetry": 0.16, "isotope": "2H", "quadrupole_coupling_size_MHz": 0.185, "highest_NQR_line_MHz": 0.146}, "O": {"Vzz_1e21_V_per_m2": 14.9, "asymmetry": 0.63, "isotope": "17O", "quadrupole_coupling_size_MHz": 9.19, "highest_NQR_line_MHz": 2.59}, "N": {"Vzz_1e21_V_per_m2": 2.48, "asymmetry": 0.09, "isotope": "14N", "quadrupole_coupling_size_MHz": 1.23, "highest_NQR_line_MHz": 0.946}, "Cl1": {"Vzz_1e21_V_per_m2": 35.6, "asymmetry": 0.07, "Vzz_axis": "towards a neighbouring C", "isotope": "35Cl", "quadrupole_coupling_size_MHz": 70.3, "highest_NQR_line_MHz": 35.2}, "Cl2": {"Vzz_1e21_V_per_m2": -3.34, "asymmetry": 0.4, "Vzz_axis": "at 88° to the line to its nearest atom, an H", "isotope": "35Cl", "quadrupole_coupling_size_MHz": 6.59, "highest_NQR_line_MHz": 3.38}}}, "structure": {"cell": {"a": 7.33, "b": 7.636, "c": 8.085, "alpha": 72.21, "beta": 80.09, "gamma": 83.79}, "sites": [["C", "2i", 0.0608, 0.235, 0.4958], ["C", "2i", 0.0892, 0.5232, 0.7178], ["C", "2i", 0.0797, 0.5105, 0.1786], ["C", "2i", 0.1051, 0.6643, 0.5557], ["C", "2i", 0.1074, 0.9443, 0.2418], ["C", "2i", 0.235, 0.2685, 0.3878], ["C", "2i", 0.2412, 0.4066, 0.2301], ["C", "2i", 0.2726, 0.7145, 0.4437], ["C", "2i", 0.2747, 0.8541, 0.2884], ["H", "2i", 0.0926, 0.6198, 0.0554], ["H", "2i", 0.0972, 0.0532, 0.1205], ["H", "2i", 0.1723, 0.0271, 0.6953], ["H", "2i", 0.3725, 0.4356, 0.145], ["H", "2i", 0.4012, 0.6431, 0.4822], ["H", "2i", 0.4024, 0.8966, 0.2022], ["H", "2i", 0.4841, 0.1626, 0.3486], ["O", "2i", 0.38, 0.1614, 0.4475], ["N", "2i", 0.0509, 0.0999, 0.652], ["Cl", "2i", 0.2841, 0.3893, 0.7858], ["Cl", "2i", 0.3333, 0.8462, 0.8587]], "relaxed_in": "r²SCAN+rVV10", "starting_structure": "a measured one from the Crystallography Open Database"}, "ground_state": {"method": "r²SCAN+rVV10", "program": "dft", "energy_above_hull_meV_per_atom": 233, "magnetic_order": "none"}, "notes_on_the_results": {"notes": ["By Löwdin's projections, Cl1's p orbital along the axis of Vzz holds 1.27 electrons, and the two across it 1.93 each on average; Cl2's p orbital along the axis of Vzz holds 1.95 electrons, and the two across it 1.86 each on average. These counts move charge from anions to cations, so they compare only between sites with like neighbours, and to about 0.03 electron. In our tests such counts followed large changes of a gradient, but not always those of about 10%.", "Where the asymmetry is near 1, Vzz's sign and axis say little.", "The remaining notes are on the crystal's structure and ground state.", "In our tests on crystals of molecules, so narrow a gap in r²SCAN+rVV10 was typically 25 to 40% narrower than HSE06's, which may itself be too narrow."]}, "run_times": {"this_property": ["r²SCAN+rVV10 single point with electric field gradients (40 atoms, 100 k-points): 18 s on 16 vCPUs (AMD EPYC).", "r²SCAN+rVV10 single point (40 atoms, 100 k-points): 31 s on 16 vCPUs (AMD EPYC).", "Together these used 13 vCPU-minutes."]}}